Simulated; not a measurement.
{"subject": "Diffusion of Ta along the coincidence interface of Ir(111) with N-terminated TiN(111)", "series": ["Solutes and the host's own atoms diffusing along the coincidence interface of Ir(111) with N-terminated TiN(111), in which the moving element changes", "Diffusion of Ta along interfaces of Ir (fcc), in which the liner or cap changes"], "method": "Plane-wave PAW r²SCAN, at a cutoff of 570 eV, with no spin–orbit coupling, zero-point energy, tunnelling or entropy. The periodic cell has 184 sites and one defect, 10.9 Å from its images. Its size is fixed, as are the atoms at its second interface, 12.8 Å away through the Ir and 9.0 Å on the other side. The perfect crystal's cell has 108 sites, and meshes that are about as dense. A learned potential proposed the defect's forms and the hops between them, some of several atoms at once, from 4.5 Å into the Ir, where heights are negative, to 1.0 Å beyond the interface. The guest wasn't tried on the sites of the TiN or inside that, where it may lie lower. An optimiser of ours then relaxed on r²SCAN's forces the forms that might be lowest, and the forms and saddles of the lowest routes, aiming at 0.03 eV/Å, on 4 k-points and with a Gaussian smearing of 0.25 eV. Those runs had no spin. It passed by those of the host's hops that the potential, corrected by the case's DFT results, put about 0.3 eV or more under their route's top. For some lesser hop it found only a path that stays under the route's top, and no saddle. Hops in which atoms pass from site to site in a ring round the cell were left out. Each relaxed hop was traced from end to end, in steps that move no atom by more than about 1 Å, so a short one may have no points but its ends and its top. No frequencies were calculated. Each energy is a single point on 25 k-points, with a search for lower electronic states, extrapolated from a smearing of 0.15 eV. There the program solves a few k-points and interpolates to the rest, and the search's trials take a coarser mesh. The other methods are such single points on r²SCAN's deciding structures, on 25 k-points, scaled to their own volume of Ir: PBEsol (480 eV, lengths × 0.9959) and RPBE (480 eV, lengths × 1.011). Lengths, charges and moments are r²SCAN's. A route is a chain of hops that carries Ta on without end, at least partly along the named direction, and its migration barrier is its highest point over that defect's lowest form. A guest and its vacancy or extra atom travel together, within about half the cell's width, so routes on which they part are left out. Each activation energy counts from the lowest state in its own cell, so where the interface binds the mover it can have a higher one than the crystal and still carry more. An activation energy adds the cost of forming that defect from the lowest state of Ta in the same cell, with the host's atoms taken from or given to the perfect crystal.", "known_errors": "In random cases without a gap, a second search, twice as hard and on another potential, changed the easiest direction's value by 0.03 eV on average (2% of the mean value), and by over 0.1 eV in 4 of 32, and the other direction's by 0.02 eV on average (1% of the mean value), and by over 0.1 eV in 3 of 32. In tests, mostly of metals' grain boundaries, a new search in a cell of about twice the area changed the easiest direction's value by 0.15 eV on average (8% of the mean value), and by over 0.1 eV in 7 of 12, and the other direction's by 0.13 eV on average (6% of the mean value), and by over 0.1 eV in 3 of 11. One ordered boundary or interface at 0 K isn't a real one, which is more disordered and has many routes.", "lab_check": "This sort missed its lab check, of activation energies along wires' interfaces. Differences between liners or caps were off by 0.39 eV, or 128% of their measured size. Real liners and caps are often amorphous, and ours are crystals.", "clean_interface": {"method": "r²SCAN", "surface_cells_of_wire_and_partner": [16, 13], "angle_between_their_shortest_lattice_vectors_deg": 13.9, "wire_strain_percent": 0, "partner_principal_strains_percent": [0.8, 0.8], "wire_thickness_A": 12.8, "partner_thickness_A": 8.9, "wire_atoms_in_a_full_layer": 16, "wire_atoms_added_at_the_interface": -3, "wires_outer_layers": [{"atoms": 13, "spacing_from_the_partners_first_layer_A": 1.87}], "pairs_across_the_interface": {"Ir-N": {"shortest_A": 1.98, "within_2.54_A": {"pairs_per_nm2": 12.7, "mean_A": 2.0}}, "Ir-Ti": {"shortest_A": 2.95, "within_3.61_A": {"pairs_per_nm2": 29.3, "mean_A": 3.27}}}, "work_of_separation_J_m2": 2.52, "parted_face": "The faces keep the interface's own arrangement or number of atoms, so they aren't both perfect.", "work_of_adhesion_against_a_perfect_face_J_m2": 1.86, "work_of_parting_one_layer_within_the_wire_J_m2": 4.74, "found_by": "learned potentials' searches over translations and the number of the wire's atoms, with the lowest forms relaxed in r²SCAN. The orientation and termination were chosen, and the interface was kept sharp."}, "in_the_perfect_crystal": [{"defect": "Ta on a site", "searched": {"PET-MAD": {"starts": 5, "forms": 1}, "r²SCAN": {"forms": 1}}, "forms": [{"form": "A", "Ta": {"neighbours_A": {"Ir": [2.72, 2.72, 2.72, 2.72, 2.72, 2.72, 2.72, 2.72, 2.72, 2.72, 2.72, 2.72]}, "next_atom_beyond_those_A": 3.84, "Voronoi_volume_A3": 14.2, "from_the_nearest_Ir_site_A": 0.0, "Bader_charge_e": 1.77}, "over_the_lowest_form_eV": {"r²SCAN": 0.0}}], "lowest_form_over_the_lowest_state_of_Ta_here_eV": {"r²SCAN": 0.0, "PBEsol": 0.0, "RPBE": 0.0}}, {"defect": "Ta in place of Ir, with one Ir vacancy", "searched": {"PET-MAD": {"starts": 20, "forms": 5, "paths": 15}, "r²SCAN": {"forms": 3, "paths": 2, "further_tops_looked_at": 2}}, "forms": [{"form": "A", "Ta": {"neighbours_A": {"Ir": [2.7, 2.7, 2.7, 2.7, 2.72, 2.72, 2.73, 2.74, 2.74, 2.74, 2.74, 2.78]}, "next_atom_beyond_those_A": 3.81, "Voronoi_volume_A3": 14.3, "from_the_nearest_Ir_site_A": 0.05, "Bader_charge_e": 1.78}, "emptiest_Ir_site_before_it_was_emptied": {"neighbours_A": {"Ir": [2.72, 2.72, 2.72, 2.72, 2.72, 2.72, 2.72, 2.72, 2.72, 2.72, 2.72, 2.72]}, "next_atom_beyond_those_A": 3.84, "Voronoi_volume_A3": 14.2}, "nearest_atom_to_that_site_now_A": 2.66, "Ta_to_that_A": 5.39, "over_the_lowest_form_eV": {"r²SCAN": 0.0}}, {"form": "B", "Ta": {"neighbours_A": {"Ir": [2.71, 2.71, 2.71, 2.72, 2.72, 2.72, 2.72, 2.72, 2.72, 2.72, 2.74, 2.74]}, "next_atom_beyond_those_A": 3.84, "Voronoi_volume_A3": 14.2, "from_the_nearest_Ir_site_A": 0.0, "Bader_charge_e": 1.76}, "emptiest_Ir_site_before_it_was_emptied": {"neighbours_A": {"Ir": [2.72, 2.72, 2.72, 2.72, 2.72, 2.72, 2.72, 2.72, 2.72, 2.72, 2.72, 2.72]}, "next_atom_beyond_those_A": 3.84, "Voronoi_volume_A3": 14.2}, "nearest_atom_to_that_site_now_A": 2.67, "Ta_to_that_A": 4.71, "over_the_lowest_form_eV": {"r²SCAN": 0.24}}, {"form": "C", "Ta": {"neighbours_A": {"Ir": [2.67, 2.67, 2.67, 2.67, 2.71, 2.71, 2.76, 2.76, 2.76, 2.76, 2.78]}, "next_atom_beyond_those_A": 3.74, "Voronoi_volume_A3": 15.4, "from_the_nearest_Ir_site_A": 0.09, "Bader_charge_e": 1.77}, "emptiest_Ir_site_before_it_was_emptied": {"neighbours_A": {"Ir": [2.72, 2.72, 2.72, 2.72, 2.72, 2.72, 2.72, 2.72, 2.72, 2.72, 2.72, 2.72]}, "next_atom_beyond_those_A": 3.84, "Voronoi_volume_A3": 14.2}, "nearest_atom_to_that_site_now_A": 2.63, "Ta_to_that_A": 2.63, "over_the_lowest_form_eV": {"r²SCAN": 0.24}}], "lowest_form_over_the_lowest_state_of_Ta_here_eV": {"r²SCAN": 1.54, "PBEsol": 1.79, "RPBE": 1.46}, "main_hops": [{"hop": 1, "between_forms": ["C", "C"], "atoms_that_move_A": [["Ta", 2.54]], "Ta_at_the_top": {"neighbours_A": {"Ir": [2.49, 2.49, 2.49, 2.49, 2.95, 2.95, 2.95, 2.95]}, "next_atom_beyond_those_A": 3.58, "Voronoi_volume_A3": 17.9, "Bader_charge_e": 1.77}, "top_over_its_two_ends_eV": {"r²SCAN": [2.39, 2.39]}, "top_over_the_lowest_form_eV": {"r²SCAN": 2.62}}, {"hop": 2, "between_forms": ["C", "B"], "atoms_that_move_A": [["Ir", 2.66]], "Ir_at_the_top": {"neighbours_A": {"Ir": [2.49, 2.49, 2.49, 2.5, 2.86, 2.91, 2.91, 2.96]}, "next_atom_beyond_those_A": 3.53, "Voronoi_volume_A3": 17.8, "Bader_charge_e": 0.06}, "top_over_its_two_ends_eV": {"r²SCAN": [2.6, 2.6]}, "top_over_the_lowest_form_eV": {"r²SCAN": 2.84}}], "lowest_route_in_any_direction": {"hops_in_a_repeat": 7, "repeat_A": 2.72, "highest_hop": 2, "migration_barrier_eV": {"r²SCAN": 2.84, "PBEsol": 2.95, "RPBE": 2.65}}}, {"defect": "Ta as an interstitial, or on a site beside an interstitial Ir atom", "not_calculated": "The learned potential put this defect's forms, and any routes that it found, over 1 eV above another's."}], "at_the_interface": [{"defect": "Ta on a site", "searched": {"PET-MAD": {"starts": 45, "forms": 29}, "r²SCAN": {"forms": 4}}, "forms": [{"form": "A", "Ta": {"height_A": -0.75, "neighbours_A": {"N": [2.01, 2.39]}, "next_atom_beyond_those_A": 2.68, "Voronoi_volume_A3": 14.4, "from_the_nearest_Ir_site_A": 0.28, "Bader_charge_e": 1.99}, "over_the_lowest_form_eV": {"r²SCAN": 0.0}}, {"form": "B", "Ta": {"height_A": -0.87, "neighbours_A": {"N": [1.98]}, "next_atom_beyond_those_A": 2.58, "Voronoi_volume_A3": 15.7, "from_the_nearest_Ir_site_A": 0.1, "Bader_charge_e": 1.94}, "over_the_lowest_form_eV": {"r²SCAN": 0.05}}], "lowest_form_over_the_lowest_state_of_Ta_here_eV": {"r²SCAN": 0.57, "RPBE": 0.41}}, {"defect": "Ta in place of Ir, with one Ir vacancy", "searched": {"PET-MAD": {"starts": 292, "forms": 331, "paths": 397}, "r²SCAN": {"forms": 29, "paths": 18, "further_tops_looked_at": 1}}, "forms": [{"form": "A", "Ta": {"height_A": -0.37, "neighbours_A": {"N": [1.96, 1.97, 2.05]}, "next_atom_beyond_those_A": 2.68, "Voronoi_volume_A3": 15.9, "from_the_nearest_Ir_site_A": 1.43, "Bader_charge_e": 2.24}, "emptiest_Ir_site_before_it_was_emptied": {"height_A": -0.92, "neighbours_A": {"N": [2.01]}, "next_atom_beyond_those_A": 2.6, "Voronoi_volume_A3": 15.1}, "nearest_atom_to_that_site_now_A": 1.81, "Ta_to_that_A": 1.81, "over_the_lowest_form_eV": {"r²SCAN": 0.0}}, {"form": "B", "Ta": {"height_A": -0.65, "neighbours_A": {"N": [2.04, 2.06]}, "next_atom_beyond_those_A": 2.65, "Voronoi_volume_A3": 14.3, "from_the_nearest_Ir_site_A": 0.62, "Bader_charge_e": 2.09}, "emptiest_Ir_site_before_it_was_emptied": {"height_A": -0.91, "neighbours_A": {"N": [2.0]}, "next_atom_beyond_those_A": 2.58, "Voronoi_volume_A3": 14.3}, "nearest_atom_to_that_site_now_A": 1.96, "Ta_to_that_A": 2.28, "over_the_lowest_form_eV": {"r²SCAN": 0.03}}, {"form": "C", "Ta": {"height_A": -0.91, "neighbours_A": {"N": [1.99]}, "next_atom_beyond_those_A": 2.63, "Voronoi_volume_A3": 15.0, "from_the_nearest_Ir_site_A": 0.05, "Bader_charge_e": 1.94}, "emptiest_Ir_site_before_it_was_emptied": {"height_A": -0.94, "neighbours_A": {"N": [1.98]}, "next_atom_beyond_those_A": 2.57, "Voronoi_volume_A3": 15.8}, "nearest_atom_to_that_site_now_A": 2.05, "Ta_to_that_A": 2.71, "host_atoms_well_off_their_sites": 1, "over_the_lowest_form_eV": {"r²SCAN": 0.69}}, {"form": "D", "Ta": {"height_A": -0.91, "neighbours_A": {"N": [1.99]}, "next_atom_beyond_those_A": 2.65, "Voronoi_volume_A3": 14.6, "from_the_nearest_Ir_site_A": 0.04, "Bader_charge_e": 1.94}, "emptiest_Ir_site_before_it_was_emptied": {"height_A": -0.94, "neighbours_A": {"N": [1.99]}, "next_atom_beyond_those_A": 2.65, "Voronoi_volume_A3": 13.6}, "nearest_atom_to_that_site_now_A": 2.0, "Ta_to_that_A": 2.8, "host_atoms_well_off_their_sites": 1, "over_the_lowest_form_eV": {"r²SCAN": 1.02}}, {"form": "E", "Ta": {"height_A": -0.92, "neighbours_A": {"N": [1.99]}, "next_atom_beyond_those_A": 2.61, "Voronoi_volume_A3": 14.8, "from_the_nearest_Ir_site_A": 0.07, "Bader_charge_e": 1.92}, "emptiest_Ir_site_before_it_was_emptied": {"height_A": -0.94, "neighbours_A": {"N": [1.99]}, "next_atom_beyond_those_A": 2.66, "Voronoi_volume_A3": 13.6}, "nearest_atom_to_that_site_now_A": 2.01, "Ta_to_that_A": 2.72, "over_the_lowest_form_eV": {"r²SCAN": 1.27}}, {"form": "F", "Ta": {"height_A": -0.44, "neighbours_A": {"N": [1.96, 1.96]}, "next_atom_beyond_those_A": 2.54, "Voronoi_volume_A3": 14.8, "from_the_nearest_Ir_site_A": 1.35, "Bader_charge_e": 2.16}, "emptiest_Ir_site_before_it_was_emptied": {"height_A": -0.94, "neighbours_A": {"N": [1.99]}, "next_atom_beyond_those_A": 2.65, "Voronoi_volume_A3": 13.6}, "nearest_atom_to_that_site_now_A": 1.6, "Ta_to_that_A": 1.6, "over_the_lowest_form_eV": {"r²SCAN": 1.38}}], "lowest_form_over_the_lowest_state_of_Ta_here_eV": {"r²SCAN": 1.15, "RPBE": 0.87}, "main_hops": [{"hop": 1, "between_forms": ["F", "E"], "atoms_that_move_A": [["Ta", 1.54]], "Ta_at_the_top": {"height_A": -0.71, "neighbours_A": {"N": [1.95]}, "next_atom_beyond_those_A": 2.53, "Voronoi_volume_A3": 15.2, "Bader_charge_e": 2.02}, "top_over_its_two_ends_eV": {"r²SCAN": [0.64, 0.75]}, "top_over_the_lowest_form_eV": {"r²SCAN": 2.02}}, {"hop": 2, "between_forms": ["one that isn't listed", "E"], "atoms_that_move_A": [["Ir", 2.73]], "Ir_at_the_top": {"height_A": -0.7, "neighbours_A": {"N": [2.02, 2.29]}, "next_atom_beyond_those_A": 2.54, "Voronoi_volume_A3": 15.1, "Bader_charge_e": 0.23}, "top_over_the_lowest_form_eV": {"r²SCAN": 2.52}}, {"hop": 3, "between_forms": ["C", "D"], "atoms_that_move_A": [["Ir", 2.75]], "Ir_at_the_top": {"height_A": -0.82, "neighbours_A": {"N": [1.97]}, "next_atom_beyond_those_A": 2.5, "Voronoi_volume_A3": 16.4, "Bader_charge_e": 0.06}, "top_over_its_two_ends_eV": {"r²SCAN": [1.86, 1.52]}, "top_over_the_lowest_form_eV": {"r²SCAN": 2.54}}], "lowest_route_along_[-101]": {"hops_in_a_repeat": 26, "repeat_A": {"[-101]": 5.44, "[1-21]": 9.42}, "highest_hop": 3, "migration_barrier_eV": {"r²SCAN": 2.54, "PBEsol": 2.95, "RPBE": 2.28}}, "lowest_route_along_[1-21]": {"hops_in_a_repeat": 26, "repeat_A": {"[-101]": 5.44, "[1-21]": 9.42}, "highest_hop": 3, "migration_barrier_eV": {"r²SCAN": 2.54, "PBEsol": 2.95, "RPBE": 2.28}}}, {"defect": "Ta as an interstitial, or on a site beside an interstitial Ir atom", "searched": {"PET-MAD": {"starts": 328, "forms": 172, "paths": 1006}, "r²SCAN": {"forms": 58, "paths": 30, "further_tops_looked_at": 41}}, "forms": [{"form": "A", "Ta": {"height_A": -0.52, "neighbours_A": {"N": [2.1, 2.12, 2.29]}, "next_atom_beyond_those_A": 2.62, "Voronoi_volume_A3": 13.5, "from_the_nearest_Ir_site_A": 2.53, "Bader_charge_e": 2.01}, "over_the_lowest_form_eV": {"r²SCAN": 0.0}}, {"form": "B", "Ta": {"height_A": -0.52, "neighbours_A": {"N": [2.1, 2.11, 2.32]}, "next_atom_beyond_those_A": 2.61, "Voronoi_volume_A3": 13.5, "from_the_nearest_Ir_site_A": 2.39, "Bader_charge_e": 2.02}, "host_atoms_well_off_their_sites": 1, "over_the_lowest_form_eV": {"r²SCAN": 0.1}}, {"form": "C", "Ta": {"height_A": -0.55, "neighbours_A": {"N": [2.08, 2.16, 2.25]}, "next_atom_beyond_those_A": 2.61, "Voronoi_volume_A3": 14.2, "from_the_nearest_Ir_site_A": 0.67, "Bader_charge_e": 2.01}, "Ir_atom_farthest_off_a_site": {"height_A": -0.95, "neighbours_A": {"N": [2.12, 2.63], "Ir": [2.52, 2.69, 2.7, 2.71, 2.72, 2.81], "Ta": [2.7]}, "next_atom_beyond_those_A": 2.96, "Voronoi_volume_A3": 14.8, "from_the_nearest_Ir_site_A": 2.13}, "Ta_to_that_A": 2.7, "host_atoms_well_off_their_sites": 2, "over_the_lowest_form_eV": {"r²SCAN": 0.42}}, {"form": "D", "Ta": {"height_A": -0.74, "neighbours_A": {"N": [2.09, 2.24]}, "next_atom_beyond_those_A": 2.62, "Voronoi_volume_A3": 13.2, "from_the_nearest_Ir_site_A": 0.44, "Bader_charge_e": 1.97}, "Ir_atom_farthest_off_a_site": {"height_A": -0.95, "neighbours_A": {"N": [2.29, 2.67, 2.74], "Ta": [2.62], "Ir": [2.62, 2.63, 2.65, 2.66, 2.7, 2.77, 2.82, 2.97], "Ti": [2.92]}, "next_atom_beyond_those_A": 3.67, "Voronoi_volume_A3": 13.4, "from_the_nearest_Ir_site_A": 2.22}, "Ta_to_that_A": 2.62, "host_atoms_well_off_their_sites": 1, "over_the_lowest_form_eV": {"r²SCAN": 0.69}}], "lowest_form_over_the_lowest_state_of_Ta_here_eV": {"r²SCAN": 0.0, "PBEsol": 0.0, "RPBE": 0.0}, "main_hops": [{"hop": 1, "between_forms": ["one that isn't listed", "one that isn't listed"], "atoms_that_move_A": [["Ir", 2.83]], "Ir_at_the_top": {"height_A": -1.03, "neighbours_A": {"N": [2.03]}, "next_atom_beyond_those_A": 2.47, "Voronoi_volume_A3": 16.3, "Bader_charge_e": 0.2}, "top_over_the_lowest_form_eV": {"r²SCAN": 2.75}}, {"hop": 2, "between_forms": ["one that isn't listed", "one that isn't listed"], "atoms_that_move_A": [["Ta", 2.0], ["Ir", 1.9], ["Ir", 1.37]], "Ta_at_the_top": {"height_A": -0.87, "neighbours_A": {"N": [1.97]}, "next_atom_beyond_those_A": 2.5, "Voronoi_volume_A3": 15.2, "Bader_charge_e": 1.91}, "top_over_the_lowest_form_eV": {"r²SCAN": 2.77}}, {"hop": 3, "between_forms": ["D", "C"], "atoms_that_move_A": [["Ta", 2.55], ["Ir", 2.17]], "Ta_at_the_top": {"height_A": -0.65, "neighbours_A": {"N": [2.11, 2.14]}, "next_atom_beyond_those_A": 2.43, "Voronoi_volume_A3": 13.9, "Bader_charge_e": 1.96}, "top_over_its_two_ends_eV": {"r²SCAN": [2.13, 2.4]}, "top_over_the_lowest_form_eV": {"r²SCAN": 2.82}}], "lowest_route_along_[-101]": {"hops_in_a_repeat": 20, "repeat_A": {"[-101]": 5.44, "[1-21]": 9.42}, "highest_hop": 3, "migration_barrier_eV": {"r²SCAN": 2.82, "PBEsol": 3.19, "RPBE": 2.6}}, "lowest_route_along_[1-21]": {"hops_in_a_repeat": 20, "repeat_A": {"[-101]": 5.44, "[1-21]": 9.42}, "highest_hop": 3, "migration_barrier_eV": {"r²SCAN": 2.82, "PBEsol": 3.19, "RPBE": 2.6}}}], "result": {"in the perfect crystal": {"carried_in_r²SCAN_by": "Ta in place of Ir, with one Ir vacancy", "activation_energy_eV": {"r²SCAN": 4.38, "PBEsol": 4.73, "RPBE": 4.11}}, "along [-101]": {"carried_in_r²SCAN_by": "Ta as an interstitial, or on a site beside an interstitial Ir atom", "activation_energy_eV": {"r²SCAN": 2.82, "PBEsol": 3.19, "RPBE": 2.6}}, "along [1-21]": {"carried_in_r²SCAN_by": "Ta as an interstitial, or on a site beside an interstitial Ir atom", "activation_energy_eV": {"r²SCAN": 2.82, "PBEsol": 3.19, "RPBE": 2.6}}, "segregation_energy_eV_negative_if_bound": {"r²SCAN": -1.21, "RPBE": -1.03}, "easiest_top_over_the_lowest_state_in_the_perfect_crystal_eV": {"r²SCAN": 1.61, "RPBE": 1.58}, "easiest_direction_less_the_perfect_crystal_eV": {"r²SCAN": -1.56, "PBEsol": -1.54, "RPBE": -1.51}, "with_the_segregation_energy_counted": {"about": "That difference plus the segregation energy is the change in the activation energy of the flux of Ta, while it's dilute and in equilibrium with the perfect crystal. A strongly bound one soon fills its sites, and then gains less.", "easiest_direction_less_the_perfect_crystal_eV": {"r²SCAN": -2.77, "PBEsol": -3.29, "RPBE": -2.53}, "agreement": "The methods agree on the sign. In r²SCAN, PBEsol and RPBE that flux has a lower activation energy along the interface. They span 0.76 eV, or 23% of the largest."}, "log10_rates": {"about": "The common logarithm of (kT/h) exp(−E/kT), per second, with that activation energy as E. The prefactor is assumed, and entropies and correlation are left out, so it may be off by a few powers of ten.", "at_100_C": {"easiest direction": {"r²SCAN": -25.2, "PBEsol": -30.2, "RPBE": -22.2, "spread": 8.0}, "perfect crystal": {"r²SCAN": -46.3, "PBEsol": -51.0, "RPBE": -42.6, "spread": 8.4}}, "at_400_C": {"easiest direction": {"r²SCAN": -8.0, "PBEsol": -10.7, "RPBE": -6.3, "spread": 4.4}, "perfect crystal": {"r²SCAN": -19.6, "PBEsol": -22.3, "RPBE": -17.6, "spread": 4.7}}}}, "structures": {"of": "Ta as an interstitial, or on a site beside an interstitial Ir atom, at the interface, relaxed in r²SCAN", "cell_A": [[10.8748, 0.0, 0.0], [-5.4374, 9.4178, 0.0], [0.0246, 1.0838, 21.7513]], "interface_at_z_A": 10.88, "symbols": "Ti Ti Ti Ti Ti Ti Ti Ti Ti Ti Ti Ti Ti N N N N N N N N N N N N N Ir Ir Ir Ir Ir Ir Ir Ir Ir Ir Ir Ir Ir Ir Ir Ir N N N N N N N N N N N N N Ti Ti Ti Ti Ti Ti Ti Ti Ti Ti Ti Ti Ti N N N N N N N N N N N N N Ti Ti Ti Ti Ti Ti Ti Ti Ti Ti Ti Ti Ti N N N N N N N N N N N N N Ir Ir Ir Ir Ir Ir Ir Ir Ir Ir Ir Ir Ir Ir Ir Ir Ir Ir Ir Ir Ir Ir Ir Ir Ir Ir Ir Ir Ir Ir Ir Ir Ir Ir Ir Ir Ir Ir Ir Ir Ir Ir Ir Ir Ir Ir Ir Ir Ir Ir Ir Ir Ir Ir Ir Ir Ir Ir Ir Ir Ir Ir Ir Ir Ir Ir Ir Ir Ir Ir Ir Ir Ir Ir Ir Ir Ir Ta", "lowest_form_A": [[-1.74, 6.81, 17.89], [-3.87, 8.96, 17.81], [6.26, 5.95, 17.87], [-0.41, 1.74, 17.83], [4.16, 8.18, 17.8], [3.39, 5.27, 17.8], [8.43, 3.88, 17.87], [7.55, 0.94, 17.8], [1.25, 7.51, 17.8], [0.48, 4.67, 17.81], [5.47, 3.04, 17.79], [-0.9, 9.64, 17.83], [2.5, 2.42, 17.76], [-3.46, 7.29, 18.78], [5.38, 9.48, 18.75], [4.62, 6.47, 18.8], [8.8, 2.2, 18.81], [2.51, 8.69, 18.97], [1.76, 5.81, 18.75], [6.7, 4.22, 18.77], [5.82, 1.37, 18.75], [-0.46, 7.97, 18.8], [-1.16, 5.14, 18.77], [3.79, 3.55, 18.68], [-2.59, 10.16, 18.69], [0.88, 2.96, 18.69], [5.29, 10.16, 20.67], [9.23, 3.09, 20.64], [7.95, 5.56, 20.82], [6.76, 7.88, 20.67], [-2.85, 10.26, 20.67], [1.11, 3.15, 20.68], [-0.32, 5.43, 20.66], [-1.41, 7.91, 20.64], [-0.14, 10.37, 20.66], [3.84, 3.27, 20.67], [2.39, 5.57, 20.67], [1.18, 7.92, 20.71], [2.51, 10.25, 20.71], [6.53, 3.37, 20.66], [5.17, 5.69, 20.64], [3.86, 7.93, 20.71], [8.75, 2.16, 11.77], [6.56, 4.32, 11.76], [5.87, 1.48, 11.76], [4.62, 6.56, 11.75], [3.79, 3.56, 11.67], [3.0, 0.7, 11.87], [2.54, 8.68, 11.75], [1.66, 5.74, 11.84], [0.79, 2.87, 11.81], [5.44, 9.46, 11.76], [-0.37, 7.93, 11.9], [-1.31, 5.08, 11.91], [-3.32, 7.27, 11.9], [-0.87, 3.35, 12.77], [7.87, 5.55, 12.76], [7.14, 2.68, 12.8], [5.84, 7.76, 12.78], [4.95, 4.94, 12.78], [4.19, 1.88, 12.91], [3.77, 9.91, 12.77], [2.91, 7.01, 12.73], [2.11, 4.04, 12.69], [1.28, 1.16, 12.74], [0.88, 9.2, 12.77], [0.0, 6.22, 12.78], [-2.04, 8.43, 12.78], [8.36, 3.86, 14.11], [6.26, 6.03, 14.09], [5.44, 3.13, 14.09], [4.18, 8.22, 14.07], [3.34, 5.31, 14.07], [2.51, 2.42, 14.08], [7.53, 0.96, 14.08], [1.27, 7.49, 14.1], [0.41, 4.59, 14.1], [-0.43, 1.69, 14.08], [-0.82, 9.64, 14.12], [-1.69, 6.74, 14.14], [-3.77, 8.93, 14.11], [-1.28, 5.07, 15.32], [-3.37, 7.24, 15.31], [6.67, 4.31, 15.3], [5.4, 9.45, 15.29], [4.61, 6.55, 15.29], [3.79, 3.63, 15.27], [8.76, 2.16, 15.3], [2.53, 8.68, 15.29], [1.72, 5.8, 15.28], [0.83, 2.9, 15.25], [5.87, 1.41, 15.3], [-0.4, 7.96, 15.32], [-2.52, 10.13, 15.29], [7.94, 5.55, 16.52], [5.83, 7.73, 16.49], [5.02, 4.82, 16.48], [3.76, 9.9, 16.51], [2.93, 7.01, 16.5], [2.1, 4.11, 16.45], [7.12, 2.64, 16.5], [0.84, 9.16, 16.51], [0.01, 6.28, 16.49], [-0.84, 3.39, 16.48], [4.18, 1.91, 16.45], [-2.1, 8.44, 16.49], [1.24, 1.21, 16.45], [-4.26, 8.4, 1.11], [-0.23, 1.31, 1.11], [-1.6, 3.64, 1.14], [-2.89, 6.07, 1.15], [-1.56, 8.42, 1.11], [2.49, 1.34, 1.1], [1.11, 3.66, 1.11], [-0.2, 6.03, 1.11], [1.13, 8.41, 1.14], [5.19, 1.37, 1.11], [3.83, 3.7, 1.11], [2.49, 6.03, 1.14], [3.87, 8.39, 1.13], [7.89, 1.32, 1.1], [6.53, 3.72, 1.15], [5.22, 6.08, 1.1], [-2.94, 7.62, 3.35], [1.13, 0.56, 3.33], [-0.24, 2.9, 3.33], [-1.58, 5.26, 3.35], [-0.21, 7.62, 3.34], [3.84, 0.56, 3.35], [2.48, 2.91, 3.34], [1.14, 5.26, 3.32], [2.5, 7.62, 3.32], [6.57, 0.55, 3.32], [5.21, 2.9, 3.35], [3.86, 5.27, 3.34], [5.22, 7.62, 3.32], [9.29, 0.55, 3.32], [7.93, 2.9, 3.34], [6.58, 5.26, 3.33], [-1.57, 6.84, 5.54], [-2.95, 9.2, 5.56], [1.13, 2.13, 5.56], [-0.21, 4.48, 5.55], [1.14, 6.84, 5.55], [-0.24, 9.18, 5.55], [3.85, 2.13, 5.56], [2.5, 4.49, 5.53], [3.86, 6.83, 5.56], [2.49, 9.18, 5.56], [6.56, 2.12, 5.56], [5.22, 4.47, 5.55], [6.58, 6.82, 5.55], [5.21, 9.18, 5.56], [9.28, 2.11, 5.56], [7.95, 4.47, 5.55], [-0.21, 6.07, 7.77], [-1.63, 8.42, 7.77], [2.44, 1.38, 7.8], [1.2, 3.75, 7.78], [2.53, 6.09, 7.77], [1.12, 8.44, 7.79], [5.16, 1.36, 7.8], [3.89, 3.72, 7.74], [5.22, 6.0, 7.77], [3.87, 8.4, 7.78], [7.93, 1.31, 7.76], [6.58, 3.64, 7.78], [-2.92, 6.02, 7.76], [-4.34, 8.38, 7.77], [-0.25, 1.34, 7.78], [-1.55, 3.67, 7.77], [1.22, 5.4, 9.92], [-0.29, 7.69, 9.93], [3.6, 0.6, 9.95], [2.7, 3.16, 9.91], [2.52, 7.79, 9.93], [6.42, 0.61, 9.92], [6.72, 5.14, 9.88], [5.13, 7.36, 9.96], [-4.61, 9.81, 9.96], [8.14, 2.7, 9.92], [-1.49, 5.22, 9.93], [-3.02, 7.55, 9.94], [-0.02, 2.92, 9.95], [5.33, 2.98, 10.36]], "top_of_the_easiest_route_A": [[-1.74, 6.81, 17.89], [-3.87, 8.96, 17.81], [6.26, 5.95, 17.87], [-0.41, 1.74, 17.83], [4.16, 8.18, 17.8], [3.39, 5.27, 17.8], [8.43, 3.88, 17.87], [7.55, 0.94, 17.8], [1.25, 7.51, 17.8], [0.48, 4.67, 17.81], [5.47, 3.04, 17.79], [-0.9, 9.64, 17.83], [2.5, 2.42, 17.76], [-3.46, 7.29, 18.78], [5.38, 9.48, 18.75], [4.62, 6.47, 18.8], [8.8, 2.2, 18.81], [2.51, 8.69, 18.97], [1.76, 5.81, 18.75], [6.7, 4.22, 18.77], [5.82, 1.37, 18.75], [-0.46, 7.97, 18.8], [-1.16, 5.14, 18.77], [3.79, 3.55, 18.68], [-2.59, 10.16, 18.69], [0.88, 2.96, 18.69], [5.29, 10.16, 20.67], [9.23, 3.09, 20.64], [7.95, 5.56, 20.82], [6.76, 7.88, 20.67], [-2.85, 10.26, 20.67], [1.11, 3.15, 20.68], [-0.32, 5.43, 20.66], [-1.41, 7.91, 20.64], [-0.14, 10.37, 20.66], [3.84, 3.27, 20.67], [2.39, 5.57, 20.67], [1.18, 7.92, 20.71], [2.51, 10.25, 20.71], [6.53, 3.37, 20.66], [5.17, 5.69, 20.64], [3.86, 7.93, 20.71], [8.7, 2.25, 11.83], [6.65, 4.44, 11.81], [5.87, 1.44, 11.77], [4.6, 6.59, 11.77], [3.8, 3.66, 11.86], [2.88, 0.82, 11.74], [2.49, 8.67, 11.82], [1.61, 5.76, 11.88], [0.75, 2.83, 11.78], [5.38, 9.54, 11.75], [-0.42, 7.96, 11.9], [-1.33, 5.11, 11.92], [-3.34, 7.33, 11.86], [-0.88, 3.39, 12.8], [7.9, 5.64, 12.81], [7.06, 2.74, 12.73], [5.82, 7.84, 12.73], [5.0, 4.95, 12.76], [4.25, 1.95, 12.73], [3.72, 9.95, 12.78], [2.9, 7.01, 12.75], [2.07, 4.08, 12.78], [1.17, 1.2, 12.95], [0.85, 9.19, 12.8], [-0.03, 6.27, 12.8], [-2.09, 8.52, 12.76], [8.33, 3.89, 14.13], [6.25, 6.07, 14.12], [5.43, 3.14, 14.09], [4.16, 8.23, 14.1], [3.34, 5.34, 14.08], [2.48, 2.43, 14.09], [7.5, 0.97, 14.1], [1.24, 7.49, 14.12], [0.39, 4.6, 14.12], [-0.47, 1.72, 14.12], [-0.87, 9.68, 14.08], [-1.71, 6.8, 14.14], [-3.8, 8.95, 14.1], [-1.29, 5.1, 15.34], [-3.4, 7.3, 15.3], [6.67, 4.34, 15.31], [5.37, 9.44, 15.31], [4.59, 6.55, 15.3], [3.75, 3.62, 15.25], [8.74, 2.17, 15.3], [2.5, 8.69, 15.3], [1.69, 5.82, 15.29], [0.79, 2.94, 15.3], [5.84, 1.42, 15.29], [-0.43, 7.96, 15.32], [-2.53, 10.16, 15.28], [7.93, 5.56, 16.52], [5.82, 7.74, 16.5], [5.02, 4.83, 16.47], [3.74, 9.9, 16.52], [2.92, 7.02, 16.51], [2.09, 4.12, 16.45], [7.1, 2.65, 16.49], [0.83, 9.17, 16.51], [-0.0, 6.3, 16.5], [-0.86, 3.4, 16.49], [4.17, 1.92, 16.45], [-2.11, 8.46, 16.49], [1.23, 1.22, 16.46], [-4.25, 8.39, 1.1], [-0.22, 1.3, 1.11], [-1.59, 3.63, 1.14], [-2.88, 6.05, 1.15], [-1.55, 8.4, 1.11], [2.5, 1.33, 1.1], [1.12, 3.65, 1.11], [-0.19, 6.01, 1.1], [1.14, 8.4, 1.13], [5.2, 1.36, 1.1], [3.84, 3.7, 1.1], [2.5, 6.02, 1.13], [3.88, 8.38, 1.13], [7.9, 1.31, 1.1], [6.54, 3.71, 1.14], [5.23, 6.07, 1.1], [-2.93, 7.59, 3.33], [1.15, 0.54, 3.33], [-0.22, 2.88, 3.32], [-1.56, 5.23, 3.35], [-0.19, 7.6, 3.34], [3.86, 0.54, 3.31], [2.51, 2.9, 3.32], [1.16, 5.24, 3.33], [2.52, 7.6, 3.32], [6.59, 0.53, 3.31], [5.24, 2.88, 3.33], [3.88, 5.25, 3.32], [5.23, 7.61, 3.31], [9.3, 0.53, 3.32], [7.95, 2.88, 3.34], [6.59, 5.25, 3.33], [-1.56, 6.8, 5.52], [-2.92, 9.14, 5.51], [1.18, 2.1, 5.55], [-0.19, 4.45, 5.55], [1.17, 6.81, 5.55], [-0.2, 9.16, 5.53], [3.88, 2.09, 5.51], [2.52, 4.45, 5.54], [3.88, 6.81, 5.56], [2.52, 9.16, 5.56], [6.59, 2.09, 5.55], [5.24, 4.45, 5.52], [6.59, 6.8, 5.54], [5.24, 9.18, 5.55], [9.32, 2.11, 5.56], [7.95, 4.45, 5.54], [-0.18, 6.03, 7.76], [-1.59, 8.33, 7.72], [2.53, 1.28, 7.72], [1.24, 3.69, 7.81], [2.56, 6.05, 7.76], [1.16, 8.39, 7.76], [5.21, 1.3, 7.75], [3.94, 3.63, 7.68], [5.26, 5.95, 7.76], [3.93, 8.37, 7.78], [7.97, 1.28, 7.78], [6.6, 3.61, 7.78], [-2.92, 6.0, 7.75], [-4.3, 8.35, 7.75], [-0.14, 1.34, 7.76], [-1.56, 3.67, 7.75], [1.22, 5.4, 9.94], [-0.21, 7.62, 9.94], [3.81, 0.41, 9.81], [3.22, 3.86, 10.02], [2.52, 7.9, 9.96], [6.41, 0.68, 9.97], [6.67, 5.06, 9.92], [5.1, 7.28, 9.95], [-6.5, 9.85, 10.0], [8.04, 2.7, 9.96], [-1.54, 5.29, 9.94], [-3.04, 7.54, 9.91], [-0.28, 3.06, 9.89], [1.85, 1.86, 10.23]]}, "run_times": ["search for forms and paths on the learned potential PET-MAD, 38 runs (107 to 185 atoms): 2 to 4,825 s each on 8 vCPUs (AMD EPYC, AMD EPYC 9755, Intel Xeon).", "search for forms and paths on the learned potential PET-MAD, 4 runs (183 to 185 atoms): 47 to 9,184 s each on 16 vCPUs (AMD EPYC 9755, Intel Xeon).", "force constants on the learned potential PET-MAD, from which DFT's optimiser starts, 36 runs (183 to 185 atoms): 61 to 602 s each on 8 vCPUs (AMD EPYC, AMD EPYC 9755, Intel Xeon).", "r²SCAN relaxations of forms, paths and saddles in the DFT code, 47 runs (183 to 185 atoms): 14 to 319 s each on one H100.", "r²SCAN single point, with a search for lower electronic states, in the DFT code, 24 runs (107 to 185 atoms): 42 to 76 s each on one H100.", "PBEsol stresses of the perfect crystal, for its lattice, in the DFT code (1 atoms): 5 s on 16 vCPUs (AMD EPYC).", "PBEsol single point, with a search for lower electronic states, in the DFT code, 12 runs (107 to 185 atoms): 22 to 41 s each on one H100.", "RPBE stresses of the perfect crystal, for its lattice, in the DFT code (1 atoms): 5 s on 16 vCPUs (AMD EPYC).", "RPBE single point, with a search for lower electronic states, in the DFT code, 12 runs (107 to 185 atoms): 25 to 44 s each on one H100.", "r²SCAN single point, with a search for lower electronic states, in the DFT code, 2 runs (108 to 184 atoms): 49 to 69 s each on one H200.", "PBEsol single point, with a search for lower electronic states, in the DFT code, 2 runs (108 to 184 atoms): 20 to 37 s each on one H200.", "RPBE single point, with a search for lower electronic states, in the DFT code, 2 runs (108 to 184 atoms): 27 to 37 s each on one H200.", "r²SCAN relaxations of forms, paths and saddles in the DFT code, 6 runs (107 to 108 atoms): 319 to 1,277 s each on 8 vCPUs (AMD EPYC 9755, Intel Xeon)."]}